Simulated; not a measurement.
{"formula": "AgInGa2", "space_group": "P2_1/m", "property": "electric field gradients and quadrupole couplings", "method": {"name": "r²SCAN", "program": "dft", "known_error": "In our tests on 74 crystals, 83 quadrupole couplings of various elements lay typically 10% from the measured ones, and within 25% four times in five, though small ones can be far off."}, "notes": ["The gradients are for atoms at rest. Vzz is the tensor's principal value of largest size. A coupling is the size of eQVzz/h, for the isotope's tabulated quadrupole moment Q (Stone, IAEA, INDC(NDS)-0833, 2021).", "Spin–orbit coupling is left out, which can move the gradients at and beside In. In our tests it moved some heavy elements' by next to nothing, and Bi's in Bi₂Se₃ by over half."], "caution": "Some of these results are doubtful; see the notes after them.", "values": {"sites": {"Ag": {"Vzz_1e21_V_per_m2": 1.06, "asymmetry": 0.55}, "In": {"Vzz_1e21_V_per_m2": -10.8, "asymmetry": 0.79, "isotope": "115In", "quadrupole_coupling_size_MHz": 201, "highest_NQR_line_MHz": 31.7}, "Ga": {"Vzz_1e21_V_per_m2": -3.3, "asymmetry": 0.22, "Vzz_axis": "towards a neighbouring Ga", "isotope": "69Ga", "quadrupole_coupling_size_MHz": 13.7, "highest_NQR_line_MHz": 6.88}}}, "structure": {"cell": {"a": 4.215, "b": 8.489, "c": 4.999, "beta": 114.47}, "sites": [["Ag", "2e", 0.195, 0.25, 0.3888], ["In", "2e", 0.8967, 0.25, 0.801], ["Ga", "4f", 0.3564, 0.5293, 0.717]], "relaxed_in": "r²SCAN", "starting_structure": "a calculated one from the Alexandria database"}, "ground_state": {"method": "r²SCAN", "program": "dft", "energy_above_hull_meV_per_atom": 106, "magnetic_order": "none"}, "notes_on_the_results": {"notes": ["By Löwdin's projections, Ga's p orbital along the axis of Vzz holds 0.70 electrons, and the two across it 0.67 each on average. These counts move charge from anions to cations, so they compare only between sites with like neighbours, and to about 0.03 electron. In our tests an imbalance of under 0.2 electron followed the gradient poorly.", "At Ag and In, a coarser mesh of k-points may change the gradient by up to a quarter, or by 0.04 × 10²¹ V/m² where it is small.", "The remaining notes are on the crystal's structure and ground state.", "The crystal's structure is within 0.1 Å of space group Cmcm."]}, "run_times": {"this_property": ["r²SCAN single point with electric field gradients, 2 runs (8 atoms): 17 s (1,152 k-points) and 31 s (2,464 k-points) on 16 vCPUs (AMD EPYC).", "r²SCAN single point (8 atoms, 550 k-points): 13 s on 16 vCPUs (AMD EPYC).", "Together these used 16 vCPU-minutes."]}}